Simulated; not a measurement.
{"formula": "CoIn2GeO6", "space_group": "R3", "property": "electronic permittivity and Born charges", "method": {"name": "HSE06 perturbation theory, with the ions held, on the structure from r²SCAN+U (U = 2.3 eV on Co), in its magnetic order and averaged over that order's domains", "program": "dft", "known_error": "In our tests of HSE06 on 15 magnetic insulators, beside four in which it gave no value or didn't finish, the electronic permittivity was typically 6% from the measured one, and no crystal's mean error was much over 10%, except in two compounds of Eu, whose values were 20 and 51% too high."}, "notes": ["The indices and the reflectance, at normal incidence, hold well below the gap and above the vibrations, and the polarisability is by Clausius and Mossotti's relation. A single permittivity is a mean over directions, and the single index and the reflectance follow from the mean electronic permittivity. The principal indices are listed lowest first, and the birefringence is their spread.", "Tensors have x along a and y in the plane of a and b, and a Born tensor is that of the atom at its site's listed position, with a row for each direction of the field. An element's sites are numbered in the structure's order.", "The structure's stability wasn't tested in HSE06.", "The remaining notes are on the crystal's structure and ground state.", "In our tests on oxides, the gap in r²SCAN with a U missed measured ones by 0.5 eV on average, and was about as often too wide as too narrow.", "r²SCAN+U can choose the wrong magnetic order, or give one to a crystal that really has none."], "caution": "Some of these results are doubtful; see the notes after them.", "structure": {"cell": {"a": 5.272, "c": 13.888}, "sites": [["Co", "3a", 0, 0, 0], ["In", "3a", 0, 0, 0.2189], ["In", "3a", 0, 0, 0.7239], ["Ge", "3a", 0, 0, 0.5113], ["O", "9b", 0.0212, 0.7274, 0.6026], ["O", "9b", 0.0478, 0.3387, 0.1101]], "relaxed_in": "r²SCAN+U (U = 2.3 eV on Co)", "starting_structure": "a calculated one from the Alexandria database"}, "values": {"electronic_permittivity": 4.15, "refractive_index": 2.04, "principal_refractive_indices": [1.997, 2.058, 2.058], "birefringence": 0.061, "reflectance_below_the_gap": 0.117, "electronic_polarisability_Å3_per_formula_unit": 13.6, "electronic_permittivity_tensor": [[4.24, 0, 0], [0, 4.24, 0], [0, 0, 3.99]], "born_charges_e": [{"site": "Co", "mean": 2.31, "tensor": [[2.3, 0, 0], [0, 2.3, 0], [0, 0, 2.32]]}, {"site": "In1", "mean": 3.36, "tensor": [[3.51, -0.13, 0], [0.13, 3.51, 0], [0, 0, 3.06]]}, {"site": "In2", "mean": 3.45, "tensor": [[3.42, 0.02, 0], [-0.02, 3.42, 0], [0, 0, 3.51]]}, {"site": "Ge", "mean": 4.13, "tensor": [[4.18, 0.16, 0], [-0.16, 4.18, 0], [0, 0, 4.05]]}, {"site": "O1", "mean": -2.2, "tensor": [[-2.14, 0.19, -0.37], [0.24, -2.28, 0], [-0.43, -0.1, -2.18]]}, {"site": "O2", "mean": -2.22, "tensor": [[-2.11, -0.07, -0.38], [-0.08, -2.4, -0.31], [-0.48, -0.37, -2.13]]}]}, "ground_state": {"method": "r²SCAN+U", "program": "dft", "energy_above_hull_meV_per_atom": 40, "magnetic_order": "antiferromagnetic"}, "notes_on_the_results": {"notes": ["The field's k-mesh was a little too coarse. So HSE06's response is corrected by half of the change that PBEsol+U shows from that mesh to a converged one, since HSE06's electronic permittivity changed by about that share in our tests. Uncorrected, the mean electronic permittivity is 4.11."]}, "run_times": {"this_property": ["HSE06 single point (20 atoms, 24 k-points, spin-polarised): 4.1 min on 16 vCPUs (Intel Xeon).", "HSE06 DFPT permittivity and Born charges with their ground state (20 atoms, 24 k-points, spin-polarised): 37 min on 32 vCPUs (Intel Xeon).", "PBEsol+U single point, 4 runs (20 atoms, spin-polarised): from 16 s (24 k-points, light settings) to 43 s (48 k-points) on 4 vCPUs (Intel Xeon), summing to 2.0 min.", "PBEsol+U single point (20 atoms, 168 k-points, spin-polarised): 36 s on 16 vCPUs (Intel Xeon).", "PBEsol+U search for the lowest filling of the orbitals, 2 runs (20 atoms, 12 k-points, spin-polarised, light settings): 13 to 21 s each on 4 vCPUs (Intel Xeon).", "PBEsol+U single point with band energies, 2 runs (20 atoms, 168 k-points, spin-polarised): 26 s (bands at 7 k-points) and 2.1 min (bands at 154 k-points) on 16 vCPUs (Intel Xeon).", "PBEsol+U DFPT permittivity and Born charges with their ground state (20 atoms, 24 k-points, spin-polarised): 3.4 min on 16 vCPUs (Intel Xeon).", "PBEsol+U DFPT permittivity and Born charges with their ground state (20 atoms, 96 k-points, 384-point k-mesh for the field's response in a reduced basis, spin-polarised): 10 min on 32 vCPUs (Intel Xeon).", "Together these used 28 vCPU-hours."]}}